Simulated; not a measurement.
{"formula": "Zn2SiO4", "space_group": "R-3", "property": "lattice thermal conductivity", "of": {"temperature_K": 600}, "method": {"name": "the phonons' Boltzmann equation with three-phonon, four-phonon and isotope scattering, and wave-like tunnelling between branches, on forces from r²SCAN", "program": "The DFT code, phono3py 4.13 and FourPhonon 1.3, with our own scripts for the force constants", "known_error": "In our test of r²SCAN near 300 K on 44 crystals that are bonded in three dimensions, it lay typically 13% above single crystals' measured values and 50% above polycrystals', and one in ten was off by a factor of 2."}, "notes": ["The conductivity is a mean over directions, for the perfect lattice as it is at 0 K, whether or not that survives to this temperature.", "The force constants were fitted to the forces in 48 randomly displaced supercells, with Born charges found by perturbation theory with r²SCAN.", "The strongest bonds set the cubic forces' share, which says little of a loosely held atom.", "The carriers' medians are weighted by the heat that each mode carries, and that of the free path needn't be the product of the other two. These medians follow whichever modes still carry the heat, so more scattering can raise them.", "Branches are counted from the lowest at each wavevector.", "The phonons' mesh has 135 wavevectors, and a listed mode's share of the heat is that of all its equivalent wavevectors together. The modes nearest Γ also stand for the longer waves that the mesh misses, so their shares, and those of the lowest frequencies, depend on the mesh. The four-phonon rates are sampled at random, so the lifetime and share of a mode that is scattered mostly that way can be far off.", "Tunnelling between branches is in the conductivity, and is left out of the shares of the heat and of the medians.", "The grains' walls are taken to scatter every phonon. The values by axis within one grain have the bulk crystal's tunnelling.", "An element's sites are numbered in the order in which the structure lists them.", "Wavevectors q are in the reciprocal axes of the conventional cell. After ≡ comes the shortest equivalent one.", "The remaining notes are on the crystal's structure and ground state.", "The gap in r²SCAN is typically 20 to 30% too narrow, by our tests."], "structure": {"cell": {"a": 13.942, "c": 9.289}, "sites": [["Zn", "18f", 0.0171, 0.2094, 0.0844], ["Zn", "18f", 0.0222, 0.2145, 0.4183], ["Si", "18f", 0.0155, 0.2114, 0.7504], ["O", "18f", 0.0036, 0.3219, 0.7488], ["O", "18f", 0.077, 0.2057, 0.8965], ["O", "18f", 0.082, 0.2079, 0.6068], ["O", "18f", 0.105, 0.2156, 0.25]], "relaxed_in": "r²SCAN", "starting_structure": "a measured one from the Crystallography Open Database"}, "values": {"conductivity_W_per_m_K": 2.9, "conductivity_by_axis_W_per_m_K": {"a": 2.4, "b": 2.4, "c": 4.0}, "isotopically_pure_conductivity_W_per_m_K": 3.0, "conductivity_in_100_nm_grains_W_per_m_K": 2.3, "conductivity_by_axis_within_one_100_nm_grain_W_per_m_K": {"a": 1.9, "b": 1.9, "c": 3.0}, "frequency_below_which_heat_is_carried_in_100_nm_grains_cm-1": {"50%": 57, "90%": 136}, "percent_of_heat_by_the_lowest_three_branches_in_100_nm_grains": 71, "lattice_thermal_diffusivity_mm2_per_s": 0.99, "isochoric_heat_capacity_MJ_per_m3_K": 2.98, "heat_carriers": {"median_free_path_nm": 29, "median_speed_km_per_s": 2.7, "median_lifetime_ps": 8.7, "percent_of_heat_capacity_that_carries_half_the_heat": 0.42}, "frequency_below_which_heat_is_carried_cm-1": {"50%": 54, "90%": 117}, "percent_of_heat_by_frequency_cm-1": {"0 to 20": 6, "20 to 40": 20, "40 to 60": 40, "60 to 80": 14, "80 to 100": 7, "100 to 120": 5, "120 to 140": 2, "140 to 160": 2, "over 160": 5}, "percent_of_heat_by_branch": {"1": 25, "2": 38, "3": 16, "4": 2, "5": 1, "6": 2, "7 to 126": 17}, "modes_that_carry_the_most_heat": [{"branch": 2, "at": "q = (1/3, 0, 1/5)", "equivalent_wavevectors": 6, "frequency_cm-1": 41, "speed_km_per_s": 3.3, "lifetime_ps": 22, "percent_of_heat": 5.8}, {"branch": 1, "at": "q = (1/3, 0, 0)", "equivalent_wavevectors": 6, "frequency_cm-1": 23, "speed_km_per_s": 2.5, "lifetime_ps": 32, "percent_of_heat": 5.8}, {"branch": 2, "at": "q = (0, 1/3, 1/5)", "equivalent_wavevectors": 6, "frequency_cm-1": 42, "speed_km_per_s": 3.4, "lifetime_ps": 20, "percent_of_heat": 5.5}, {"branch": 3, "at": "q = (1/3, 0, 0)", "equivalent_wavevectors": 6, "frequency_cm-1": 57, "speed_km_per_s": 5.5, "lifetime_ps": 6.0, "percent_of_heat": 5.4}, {"branch": 2, "at": "q = (1/3, 0, 0)", "equivalent_wavevectors": 6, "frequency_cm-1": 25, "speed_km_per_s": 2.8, "lifetime_ps": 23, "percent_of_heat": 5.2}, {"branch": 3, "at": "q = (0, 0, 1/5)", "equivalent_wavevectors": 2, "frequency_cm-1": 54, "speed_km_per_s": 7.0, "lifetime_ps": 11, "percent_of_heat": 4.2}, {"branch": 1, "at": "q = (0, 1/3, 1/5)", "equivalent_wavevectors": 6, "frequency_cm-1": 31, "speed_km_per_s": 2.7, "lifetime_ps": 20, "percent_of_heat": 3.5}, {"branch": 2, "at": "q = (0, 0, 1/5)", "equivalent_wavevectors": 2, "frequency_cm-1": 18, "speed_km_per_s": 2.7, "lifetime_ps": 56, "percent_of_heat": 3.1}], "heat_capacity_weighted_anharmonic_linewidth_percent_of_frequency": 3.5, "cubic_forces_at_classical_thermal_displacements_percent_of_harmonic": 22, "four_phonon_percent_of_heat_carrying_phonons_scattering": 19, "tunnelling_percent_of_conductivity": 21}, "ground_state": {"method": "r²SCAN", "program": "dft", "energy_above_hull_meV_per_atom": 0, "magnetic_order": "none"}, "notes_on_the_results": {"notes": ["The conductivity would be 19% higher without four-phonon scattering, and unchanged in the relaxation-time approximation.", "Our own correction for the longest sound waves, which phono3py's mesh samples poorly, gives 15% of the conductivity.", "Tunnelling isn't calculated again for the mean values without four-phonon scattering, with one isotope of each element and in grains, but is held at 0.61 W/(m K).", "By the fitted force constants, the lowest optical mode at Γ is 75 cm⁻¹, moving the atoms mostly perpendicular to c, with 69% of its kinetic energy on Zn (38% on Zn1 and 30% on Zn2), 21% on O (10% on O3) and 10% on Si; and the lowest mode of the waves that double the cell, at q = (0, 1/2, 1) ≡ (1/2, 1/2, 0), is 43 cm⁻¹, moving the atoms mostly perpendicular to c, with 61% of its kinetic energy on Zn (32% on Zn2 and 29% on Zn1), 28% on O and 11% on Si.", "A separate calculation of its harmonic spectrum, by frozen waves, found no imaginary mode at its own wavevectors."]}, "run_times": {"this_property": ["Drawing of randomly displaced supercells: 4 s on 4 vCPUs (AMD EPYC).", "r²SCAN single point, 52 runs: from 11 s (126 atoms, 2 k-points) to 56 s (210 atoms, 4 k-points) on 16 vCPUs (AMD EPYC), summing to 23 min.", "r²SCAN DFPT permittivity and Born charges with their ground state (42 atoms, 3×3×3 k-mesh, further k-points of its own for the field's response): 3.5 min on 4 vCPUs (Intel Xeon Platinum 8488C).", "phono3py and FourPhonon, phonon Boltzmann transport with three-phonon scattering and randomly sampled four-phonon processes, after a fit of force constants to given forces (42 atoms, 135 three-phonon q-points): 14 min on 16 vCPUs (AMD EPYC).", "Together these used 10 vCPU-hours."]}}